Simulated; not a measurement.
{"formula": "Bi", "space_group": "Cmcm", "property": "electric field gradients and quadrupole couplings", "method": {"name": "r²SCAN+rVV10", "program": "dft", "known_error": "In our tests on 74 crystals, 83 quadrupole couplings of various elements lay typically 10% from the measured ones, and within 25% four times in five, though small ones can be far off."}, "notes": ["Spin–orbit coupling is left out, which can move the gradients at and beside Bi. In our tests it moved some heavy elements' by next to nothing, and Bi's in Bi₂Se₃ by over half."], "caution": "The crystal's structure or ground state is in some doubt; see the notes after the results.", "structure": {"cell": {"a": 4.546, "b": 12.866, "c": 4.603}, "sites": [["Bi", "4c", 0, 0.1166, 0.25], ["Bi", "4c", 0, 0.354, 0.25]], "relaxed_in": "r²SCAN+rVV10", "starting_structure": "a calculated one from the Open Quantum Materials Database"}, "values": {"sites": {"Bi1": {"Vzz_1e21_V_per_m2": -13.7, "asymmetry": 0.2, "Vzz_axis": "along b (towards a neighbouring Bi)", "isotope": "209Bi", "quadrupole_coupling_size_MHz": 140, "highest_NQR_line_MHz": 23.3}, "Bi2": {"Vzz_1e21_V_per_m2": -10.9, "asymmetry": 0.2, "Vzz_axis": "along b (towards a neighbouring Bi)", "isotope": "209Bi", "quadrupole_coupling_size_MHz": 111, "highest_NQR_line_MHz": 18.5}}}, "ground_state": {"method": "r²SCAN+rVV10", "program": "dft", "energy_above_hull_meV_per_atom": 75, "magnetic_order": "none"}, "notes_on_the_results": {"notes": ["The gradients are for atoms at rest. Vzz is the tensor's principal value of largest size. A coupling is the size of eQVzz/h, for the isotope's tabulated quadrupole moment Q (Stone, IAEA, INDC(NDS)-0833, 2021, and for Bi arXiv:2503.19488). A site's number counts its element's sites in the structure's order. The gradients are calculated with harder PAW data than usual.", "By Löwdin's projections, Bi1's p orbital along the axis of Vzz holds 1.06 electrons, and the two across it 1.02 each on average; Bi2's p orbital along the axis of Vzz holds 1.03 electrons, and the two across it 1.02 each on average. These counts move charge from anions to cations, so they compare only between sites with like neighbours, and to about 0.03 electron. In our tests an imbalance of under 0.2 electron followed the gradient poorly.", "The remaining notes are on the crystal's structure and ground state.", "Another structure of this formula, a measured one (COD 9009658) in space group R-3m, lies 75 meV per atom below the crystal.", "Spin–orbit coupling takes the ground state's density of states at the Fermi level from 0.37 to 0.45 per eV per atom."]}, "run_times": {"this_property": ["r²SCAN+rVV10 single point with electric field gradients, 2 runs (4 atoms, 800 eV cutoff): 53 s (2,880 k-points) and 55 s (7,776 k-points) on 16 vCPUs.", "r²SCAN+rVV10 single point (4 atoms, 1,728 k-points): 11 s on 16 vCPUs (Intel Xeon).", "Together these used 32 vCPU-minutes."]}}